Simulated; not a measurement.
{"formula": "ZnBr2", "space_group": "I4_1/acd", "property": "spin–orbit splittings at the band edges", "method": {"name": "r²SCAN with spin–orbit coupling", "program": "dft", "known_error": "In our tests on 11 semiconductors with no atom heavier than tellurium, r²SCAN's split-off energies were typically 5% under the measured ones (in Carrier and Wei, arXiv:cond-mat/0403409), while its gaps are usually too narrow, and its spin splittings have had only one test against measurement (Sakano et al., arXiv:1205.3005)."}, "notes": ["The bands, and so the gap, were made self-consistent with spin–orbit coupling, with no atom moved.", "The crystal has an inversion, which with time reversal keeps every level twofold, so no band's spins are split.", "The remaining notes are on the crystal's structure and ground state.", "The gap of a halide in r²SCAN+rVV10 is typically 25 to 35% too narrow, by our tests."], "caution": "Some of these results are doubtful; see the notes after them.", "structure": {"origin_choice": 2, "cell": {"a": 11.204, "c": 21.837}, "sites": [["Zn", "32g", 0.1159, 0.1244, 0.3128], ["Br", "16d", 0, 0.25, 0.0042], ["Br", "16e", 0.2429, 0, 0.25], ["Br", "32g", 0.0082, -0.0015, 0.8755]], "relaxed_in": "r²SCAN+rVV10", "starting_structure": "a measured one from the Crystallography Open Database"}, "values": {"r²SCAN_gap_without_the_coupling_eV": 3.79, "r²SCAN_gap_with_the_coupling_eV": 3.65, "valence_top_at": "Γ", "conduction_bottom_at": "Γ", "valence_spin_splitting_meV": 0, "valence_spin_splitting_coefficient_α_eV_Å": 0, "conduction_spin_splitting_meV": 0, "conduction_spin_splitting_coefficient_α_eV_Å": 0}, "ground_state": {"method": "r²SCAN+rVV10", "program": "dft", "energy_above_hull_meV_per_atom": 0, "magnetic_order": "none"}, "notes_on_the_results": {"notes": ["Without the coupling, the valence edge at Γ has three levels within 15 meV. With it, the second pair of levels there lies 7.7 meV lower than the first, and the third 339 meV lower. The closest fit to one threefold level has a split-off energy of 335 meV. That doesn't count as a value, since without the coupling another level lies only 235 meV beyond them, and may be among those pairs.", "Without the coupling, the conduction edge isn't a threefold level that lies clear of the other bands, so it gets no split-off energy."]}, "run_times": {"this_property": ["r²SCAN single point (48 atoms, 2×2×2 k-mesh): 24 s on 4 vCPUs (AMD EPYC).", "r²SCAN single point (48 atoms, 32 k-points): 14 s on 16 vCPUs (AMD EPYC).", "r²SCAN single point with band energies, 2 runs (48 atoms, 2×2×2 k-mesh): 7 s (bands at 3 k-points) and 24 s (bands at 20 k-points) on 16 vCPUs (AMD EPYC).", "r²SCAN+SOC single point with band energies (48 atoms, 2×2×2 k-mesh, with a search for the band edges over many further k-points): 47 s on 16 vCPUs (AMD EPYC).", "Together these used 26 vCPU-minutes."]}}